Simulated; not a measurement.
{"formula": "Co3Se4O10Cl2", "space_group": "C2/m", "property": "surface energy and band edges", "of": {"face": "(0 1 0)", "terminations": ["3 O, with Co at 0.26 Å beneath it as cut", "CoCl2, with 3 O at 1.54 Å beneath it as cut"]}, "method": {"name": "r²SCAN+U (U = 2.3 eV on Co) on a slab", "program": "dft", "known_error": "Magnets with a gap are untested, and on ten faces of other crystals ionisation energies were on average 0.8 eV too low in r²SCAN and 0.4 eV off in HSE06, and up to 1.7 and 1.1 too low. No slab in those tests had a U."}, "notes": ["The slab was started in the crystal's magnetic order, and no other was tried at the face.", "The band edges are the crystal's own, and leave out the face's states in the gap, which either side may hold.", "The moments are sizes, for each element's outermost atoms, however deep those lie. Each is within a sphere whose radius is about 0.4 of its atom's shortest bond, so a change in that bond at the face changes the value by that alone.", "The cut breaks 4.9 Co–Cl (2.52 to 2.53 Å) and 4.9 Co–O (2.10 to 2.11 Å) bonds per nm², for the two new faces together.", "The slab's two sides differ, so its energy and stress are their means, and any pair of numbers is in the order of the terminations.", "In the slab's middle, the orbitals that have a U started from the crystal's own filling. Near its faces they went on from a thinner slab's, which had started from that too. The free atoms were slightly shaken. The outer ions' other fillings weren't searched, and one may lie lower.", "The slab is bare and stoichiometric. A learned potential (PET-OMat) chose its cut and starting positions, from which r²SCAN+U relaxed it, with its middle held. A reconstruction may have been missed.", "The remaining notes are on the crystal's structure and ground state.", "In our tests on oxides, the gap in r²SCAN with a U missed measured ones by 0.5 eV on average, and was about as often too wide as too narrow.", "r²SCAN+U can choose the wrong magnetic order, or give one to a crystal that really has none."], "caution": "Some of these results are doubtful; see the notes after them.", "structure": {"cell": {"a": 7.261, "b": 13.992, "c": 5.88, "beta": 107.32}, "sites": [["Co", "2a", 0, 0, 0], ["Co", "4h", 0, 0.1285, 0.5], ["Se", "8j", 0.1521, 0.3386, 0.7749], ["Cl", "4i", 0.2103, 0, 0.7482], ["O", "4h", 0, 0.387, 0.5], ["O", "8j", 0.1403, 0.1085, 0.2363], ["O", "8j", 0.1877, 0.2253, 0.7126]], "relaxed_in": "r²SCAN+U (U = 2.3 eV on Co)", "starting_structure": "a calculated one from the Materials Project", "slab": {"atoms": 57, "thickness_A": 21.0, "surface_cell": {"a": 5.88, "b": 7.26, "gamma": 107.3}}}, "values": {"mean_surface_energy_J_per_m2": 0.34, "ionisation_energy_eV": [6.88, 7.19], "electron_affinity_eV": [3.64, 3.96], "filled_surface_states_above_valence_top_eV": 0.16, "mean_tensile_surface_stress_averaged_over_directions_N_per_m": -0.3, "outer_atoms_move_out_from_slab_middle_A": [{"O": {"least": 0.0, "greatest": 0.27}}, {"Co": -0.27, "Cl": 0.08}], "moment_within_spheres_of_topmost_atoms_μB": [{"Co": 2.5}, {"Co": 2.52}], "their_moment_within_spheres_in_the_crystal_μB": [{"Co": 2.6}, {"Co": 2.62}]}, "ground_state": {"method": "r²SCAN+U", "program": "dft", "energy_above_hull_meV_per_atom": 0, "magnetic_order": "ferrimagnetic"}, "notes_on_the_results": {"notes": ["A calculation of the band edges in HSE06 failed.", "Another cut of this face, which the learned potential puts about as low or lower, wasn't calculated to the end or failed a check."]}, "run_times": {"this_property": ["The learned potential PET-OMat, first guess at the structure, which DFT may not use (19 atoms): 8 s on 4 vCPUs (Intel Xeon).", "The learned potential PET-OMat, screening and relaxations of candidate slabs, 3 runs (at most 96 atoms): from 97 s (1 face) to 6.6 min (13 faces) on 16 vCPUs, summing to 13 min.", "r²SCAN+U relaxation in a fixed cell, 10 runs (spin-polarised): from 60 s (19 atoms, 54 k-points, 7 steps) to 28 min (95 atoms, 9 k-points, cell with vacuum, 6 steps) on 16 vCPUs, summing to 84 min.", "r²SCAN+U single point, 10 runs (spin-polarised): from 31 s (19 atoms, 54 k-points) to 4.4 min (57 atoms, 12 k-points, cell with vacuum) on 16 vCPUs (Intel Xeon), summing to 21 min.", "r²SCAN+U single point, 2 runs (19 atoms, spin-polarised): 77 s (45 k-points) and 86 s (48 k-points) on 4 vCPUs (Intel Xeon).", "r²SCAN+U single point with band energies, 2 runs (spin-polarised, cell with vacuum): 4.9 min (57 atoms, 12 k-points, bands at 29 k-points) and 5.5 min (95 atoms, 9 k-points, bands at 20 k-points) on 16 vCPUs (Intel Xeon).", "r²SCAN+U single point with band energies, 2 runs (19 atoms, 24 k-points, bands at 1 k-point, spin-polarised): 39 s each on 4 vCPUs (Intel Xeon).", "HSE06 single point with band energies (19 atoms, 24 k-points, bands at 3 k-points, spin-polarised): 2.9 min on 16 vCPUs (Intel Xeon).", "HSE06 single point, with its SCF unconverged, 2 runs (38 atoms, 6 k-points, spin-polarised, cell with vacuum): 7.0 to 15 min each on 16 vCPUs (Intel Xeon).", "Together these used 41 vCPU-hours.", "These runs were for 4 cuts of its faces together."]}}